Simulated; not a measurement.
{"material": "amorphous SiO₂/largely crystalline HfO₂ with an oxide layer of 75% Al and 25% Zr", "family": "dipole layers between amorphous silica and largely crystalline hafnia", "design": {"dopant": "Al", "codopant": "Zr", "share": 25}, "added_cations_1e14_per_cm2": {"Al": 5.44, "Zr": 1.81}, "method": "Learned potentials made this structure. NEP89 quenched the two films, and PET-MAD relaxed them, and then, with every mass set to 25 u, melted the middle of the stack at 5000 K, held it at 3200 K for 4.5 ps, cooled it to 1400 K in 9 ps and then to 100 K, and relaxed it. r²SCAN at 500 eV (PAW, Γ point, dipole correction) then relaxed it for up to 12 steps, towards 0.12 eV/Å. Atoms tagged 0 stayed where the potentials put them, and those tagged 2 moved as one body. The undoped stacks' and crystalline oxides' values were calculated beforehand in the DFT code, with the same PAW files. A threshold shift is the vacuum step of a blank, which is the same stack with a layer of HfO₂, less this stack's.", "check_against_measurements": "This method missed its check: for six elements, differences between mean shifts were 0.32 V off, where 0.25 was allowed and predicting no change gives 0.44. That supports a large change's direction, and not its size. The other quantities are unchecked. Measured with Al alone, in other stacks: +40 mV for each 10¹⁴/cm² (Suarez-Segovia et al., IEEE Electron Device Letters), and +0.12 V for 0.56 nm of its oxide (Zheng et al., IEEE Transactions on Electron Devices, 2022). No measured shift was compared for Zr.", "limits": "There is no silicon channel, gate metal or fixed charge, and the layer was put at the interface by hand. The potentials have no explicit long-range electrostatics. PET-MAD's energies favour large dipoles more than r²SCAN's do, so it probably exaggerates differences between layers. The slab's free faces can set its gap. The melt's height is fixed by an assumed volume for each oxide, which the added thickness mostly repeats.", "note": "This is one small glass. Its step scatters from glass to glass by 0.6 to 1.2 V, depending on the layer, so only the mean of many is a prediction. A state's shares are as the DFT code divides it among the atoms, and another division would give other shares.", "zero_of_the_shifts": "The blank only adds HfO₂ to HfO₂, which should shift nothing, yet its vacuum step lies 0.26 ± 0.05 V from that of the stack with no layer, for an unknown cause. So the zero of these shifts is unsure by about that much, and those from the blank were mostly more negative than the measured ones.", "threshold_shift_of_all_cells_V": {"mean": 0.137, "standard_error": 0.077, "cells": 126, "mean_from_the_stack_with_no_layer": 0.397}, "r2SCAN": {"vacuum_step_hafnia_less_silica_eV": -1.84, "slab_gap_eV": 4.07, "highest_filled_state_shares": {"Si": 0.03, "O": 0.95, "Hf": 0.0, "Al": 0.01, "Zr": 0.01}, "lowest_empty_state_shares": {"Si": 0.0, "O": 0.41, "Hf": 0.57, "Al": 0.0, "Zr": 0.02}, "threshold_shift_V": -0.135, "largest_force_left_eV_per_angstrom": 0.075, "dopants": {"Al": {"effective_coordination_number": 4.3, "oxygen_bond_angstrom": 1.802, "share_of_its_oxygens_on_Si": 0.43, "share_of_its_oxygens_on_Hf": 0.57}, "Zr": {"effective_coordination_number": 4.94, "oxygen_bond_angstrom": 2.059, "share_of_its_oxygens_on_Si": 0.4, "share_of_its_oxygens_on_Hf": 0.4}}, "Si_O_Si_bridges": 40, "oxygens_on_one_Si": 16, "O_O_bonds": 0}, "structure_from_the_learned_potentials": {"cell_angstrom": [10.5, 10.5, 29.0], "elements": "Si Si O O O Si O Si Si O O Si O O Si O O O O O O Si O O Si Si Si Si O O O Si O O O O Si O Si O O O O O Si O O O Si O O Si O Si O O Si O O O Si O Si O O O O O Si O Si O O O O Hf O Hf O Hf O O Hf O Hf Hf O O Hf O O O Hf O Hf O Hf O O O Hf O Hf O Hf Hf O Hf O O O O O O O O O O O O Hf O O O O Hf Hf O O Hf O O O Hf Hf Hf O Hf O O Hf O O O Al Al O Al Zr O O O O O Al O Al Al O O Zr O O O O", "tags": "011011000100011110110110101111011001110111111100100100111010000011000100212111112222122221121212211111221112212111212121221212121222212221112211111111111111111111111", "positions_angstrom": [[5.265, 9.789, 6.368], [7.609, 5.719, 9.484], [1.262, 10.009, 14.14], [4.364, 3.748, 6.773], [8.602, 4.91, 10.493], [5.614, 7.002, 14.596], [2.082, 4.79, 7.424], [4.171, 7.804, 8.382], [0.012, 1.104, 7.095], [5.081, 0.11, 11.069], [4.382, 6.175, 8.101], [0.307, 8.926, 6.104], [2.952, 1.602, 7.578], [9.551, 1.789, 13.388], [9.328, 9.251, 11.225], [1.326, 6.276, 13.458], [8.96, 6.514, 12.684], [5.263, 8.869, 7.746], [10.263, 2.955, 11.098], [9.011, 0.319, 11.346], [6.665, 4.502, 8.894], [3.74, 9.786, 10.688], [1.818, 2.926, 9.317], [0.81, 10.486, 6.207], [0.249, 2.011, 12.29], [8.231, 9.89, 6.341], [1.392, 9.833, 12.532], [7.551, 7.193, 12.118], [4.116, 2.222, 12.327], [1.105, 0.752, 11.78], [0.596, 0.721, 8.593], [10.158, 5.994, 13.648], [3.201, 4.282, 14.312], [3.448, 6.298, 5.732], [4.139, 8.991, 5.442], [7.974, 8.728, 11.966], [4.66, 1.655, 16.016], [8.271, 2.617, 9.274], [2.056, 1.378, 8.911], [2.86, 9.379, 12.01], [9.409, 8.398, 9.862], [1.505, 8.318, 16.603], [6.998, 6.708, 10.642], [9.96, 4.439, 13.859], [9.396, 3.632, 9.937], [6.576, 1.16, 12.946], [1.498, 8.148, 5.313], [10.365, 4.466, 8.9], [2.663, 5.838, 14.322], [6.758, 9.815, 5.682], [2.825, 8.132, 7.523], [6.644, 2.975, 9.454], [8.307, 6.558, 8.193], [2.994, 7.885, 5.916], [4.018, 8.353, 9.908], [2.861, 0.306, 9.786], [5.482, 1.524, 11.849], [8.932, 0.849, 6.732], [0.203, 8.847, 12.017], [9.318, 9.075, 5.414], [3.603, 5.219, 6.993], [0.397, 2.699, 6.985], [4.455, 2.186, 7.38], [5.073, 0.924, 6.543], [6.296, 2.654, 10.976], [4.013, 6.716, 14.243], [5.297, 2.321, 8.779], [10.45, 8.149, 7.522], [1.056, 3.74, 8.093], [6.311, 7.187, 13.144], [9.045, 8.014, 8.352], [8.076, 9.159, 7.774], [2.053, 5.688, 23.628], [7.425, 7.107, 17.749], [9.049, 5.688, 23.624], [8.91, 8.468, 18.478], [7.189, 9.732, 17.943], [5.414, 8.139, 17.712], [2.103, 5.743, 15.902], [7.162, 0.59, 19.559], [9.042, 2.878, 23.684], [2.048, 0.437, 23.634], [0.3, 1.729, 23.262], [0.304, 0.476, 21.678], [8.967, 3.303, 18.308], [9.056, 9.567, 22.164], [9.054, 0.439, 23.635], [0.299, 3.202, 21.875], [3.801, 6.978, 23.26], [9.12, 3.986, 16.349], [5.555, 7.139, 19.656], [5.55, 8.127, 23.687], [7.198, 5.952, 19.601], [5.546, 0.437, 23.62], [0.556, 10.065, 16.0], [7.309, 0.47, 21.678], [2.052, 4.315, 22.156], [8.909, 4.481, 19.978], [2.081, 4.674, 20.122], [2.109, 1.8, 19.576], [5.531, 3.186, 18.287], [3.396, 4.095, 18.099], [9.046, 4.313, 22.158], [7.287, 5.724, 21.678], [0.271, 5.864, 19.543], [3.862, 0.442, 19.446], [1.346, 2.673, 13.349], [5.544, 4.317, 22.16], [2.053, 2.88, 23.684], [7.24, 4.608, 17.962], [2.051, 8.13, 23.686], [0.401, 4.074, 18.441], [2.236, 9.741, 20.045], [5.449, 1.872, 19.802], [7.305, 8.448, 21.875], [0.294, 8.896, 18.895], [5.546, 5.685, 23.638], [8.824, 9.832, 20.023], [3.789, 0.468, 21.672], [8.969, 6.991, 19.906], [5.552, 9.559, 22.157], [5.544, 2.878, 23.684], [2.035, 6.971, 19.075], [3.802, 8.444, 21.867], [5.575, 9.872, 20.008], [3.796, 1.728, 23.254], [3.814, 5.9, 19.389], [3.798, 3.192, 21.859], [5.487, 4.556, 19.88], [7.3, 6.977, 23.262], [0.304, 8.448, 21.865], [0.305, 5.725, 21.673], [7.294, 3.198, 21.865], [0.486, 0.384, 19.508], [0.304, 6.981, 23.256], [2.053, 9.566, 22.158], [3.805, 5.721, 21.676], [8.171, 5.774, 16.346], [9.354, 9.182, 16.598], [6.051, 0.935, 15.729], [7.296, 1.731, 23.256], [9.056, 8.128, 23.687], [1.401, 0.226, 17.642], [9.448, 1.649, 19.254], [8.2, 0.624, 12.905], [3.094, 2.591, 13.627], [3.5, 1.498, 14.942], [3.088, 4.079, 16.247], [7.87, 0.2, 16.068], [7.265, 2.038, 18.007], [4.39, 6.467, 17.558], [1.602, 3.104, 16.183], [9.86, 6.648, 15.158], [6.582, 5.815, 15.236], [0.718, 6.792, 16.364], [3.769, 9.224, 18.131], [1.953, 3.382, 18.897], [2.025, 8.699, 18.37], [8.311, 10.115, 14.334], [9.686, 1.281, 16.124], [10.467, 2.926, 15.084], [5.687, 8.197, 15.695], [4.829, 3.321, 16.233], [4.332, 1.393, 17.626], [10.042, 6.495, 17.656]]}, "structure_after_r2SCAN": {"cell_angstrom": [10.5, 10.5, 29.0], "elements": "Si Si O O O Si O Si Si O O Si O O Si O O O O O O Si O O Si Si Si Si O O O Si O O O O Si O Si O O O O O Si O O O Si O O Si O Si O O Si O O O Si O Si O O O O O Si O Si O O O O Hf O Hf O Hf O O Hf O Hf Hf O O Hf O O O Hf O Hf O Hf O O O Hf O Hf O Hf Hf O Hf O O O O O O O O O O O O Hf O O O O Hf Hf O O Hf O O O Hf Hf Hf O Hf O O Hf O O O Al Al O Al Zr O O O O O Al O Al Al O O Zr O O O O", "tags": "011011000100011110110110101111011001110111111100100100111010000011000100212111112222122221121212211111221112212111212121221212121222212221112211111111111111111111111", "positions_angstrom": [[5.265, 9.789, 6.368], [7.591, 5.726, 9.473], [1.095, 9.92, 14.177], [4.364, 3.748, 6.773], [8.604, 4.942, 10.481], [5.36, 6.918, 14.563], [2.082, 4.79, 7.424], [4.171, 7.804, 8.382], [0.012, 1.104, 7.095], [4.983, 0.107, 11.156], [4.382, 6.175, 8.101], [0.307, 8.926, 6.104], [2.952, 1.602, 7.578], [9.402, 1.695, 13.382], [9.202, 9.189, 11.245], [1.067, 6.171, 13.494], [8.725, 6.434, 12.714], [5.263, 8.869, 7.746], [10.2, 2.929, 11.107], [8.873, 0.256, 11.355], [6.665, 4.502, 8.894], [3.661, 9.768, 10.725], [1.816, 2.925, 9.318], [0.81, 10.486, 6.207], [0.112, 1.954, 12.3], [8.231, 9.89, 6.341], [1.261, 9.769, 12.566], [7.355, 7.148, 12.119], [4.018, 2.264, 12.355], [0.984, 0.694, 11.822], [0.596, 0.721, 8.593], [9.9, 5.882, 13.671], [2.971, 4.195, 14.371], [3.448, 6.298, 5.732], [4.139, 8.991, 5.442], [7.832, 8.666, 11.958], [4.362, 1.506, 16.016], [8.238, 2.618, 9.311], [2.056, 1.378, 8.911], [2.731, 9.334, 12.014], [9.359, 8.36, 9.88], [1.147, 8.167, 16.613], [6.88, 6.66, 10.62], [9.701, 4.328, 13.874], [9.375, 3.644, 9.932], [6.468, 1.2, 12.994], [1.498, 8.148, 5.313], [10.365, 4.466, 8.9], [2.406, 5.743, 14.356], [6.758, 9.815, 5.682], [2.825, 8.132, 7.523], [6.616, 2.982, 9.476], [8.307, 6.558, 8.193], [2.994, 7.885, 5.916], [3.984, 8.366, 9.908], [2.823, 0.319, 9.825], [5.38, 1.55, 11.881], [8.932, 0.849, 6.732], [0.059, 8.79, 12.068], [9.318, 9.075, 5.414], [3.603, 5.219, 6.993], [0.397, 2.699, 6.985], [4.455, 2.186, 7.38], [5.073, 0.924, 6.543], [6.214, 2.663, 10.991], [3.757, 6.619, 14.231], [5.297, 2.321, 8.779], [10.45, 8.149, 7.522], [1.056, 3.74, 8.093], [6.085, 7.162, 13.124], [9.045, 8.014, 8.352], [8.076, 9.159, 7.774], [1.674, 5.525, 23.63], [7.075, 6.948, 17.753], [8.67, 5.525, 23.626], [8.55, 8.314, 18.485], [6.831, 9.574, 17.949], [5.068, 7.985, 17.718], [1.821, 5.626, 15.928], [6.789, 0.413, 19.559], [8.663, 2.715, 23.686], [1.669, 0.274, 23.636], [-0.079, 1.566, 23.264], [-0.075, 0.313, 21.68], [8.613, 3.134, 18.298], [8.676, 9.404, 22.166], [8.675, 0.276, 23.637], [-0.08, 3.039, 21.877], [3.422, 6.814, 23.262], [8.802, 3.836, 16.348], [5.195, 6.977, 19.66], [5.172, 7.964, 23.689], [6.842, 5.786, 19.6], [5.167, 0.274, 23.622], [0.232, 9.916, 15.985], [6.93, 0.307, 21.679], [1.673, 4.152, 22.158], [8.532, 4.308, 19.979], [1.718, 4.502, 20.118], [1.742, 1.644, 19.563], [5.195, 3.024, 18.309], [3.067, 3.945, 18.119], [8.667, 4.15, 22.16], [6.908, 5.561, 21.68], [-0.094, 5.693, 19.549], [3.489, 0.28, 19.433], [1.162, 2.63, 13.381], [5.165, 4.154, 22.162], [1.674, 2.716, 23.686], [6.901, 4.448, 17.952], [1.672, 7.967, 23.688], [0.033, 3.908, 18.459], [1.874, 9.576, 20.048], [5.072, 1.703, 19.809], [6.926, 8.285, 21.877], [-0.07, 8.736, 18.916], [5.167, 5.522, 23.64], [8.45, 9.67, 20.032], [3.41, 0.305, 21.674], [8.609, 6.828, 19.913], [5.173, 9.396, 22.159], [5.164, 2.715, 23.686], [1.671, 6.804, 19.062], [3.423, 8.281, 21.869], [5.201, 9.701, 20.006], [3.417, 1.565, 23.256], [3.455, 5.742, 19.392], [3.419, 3.029, 21.861], [5.135, 4.394, 19.891], [6.921, 6.814, 23.264], [-0.075, 8.285, 21.867], [-0.074, 5.562, 21.675], [6.914, 3.035, 21.867], [0.124, 0.225, 19.511], [-0.075, 6.818, 23.258], [1.674, 9.402, 22.16], [3.426, 5.558, 21.678], [7.86, 5.626, 16.353], [9.014, 9.049, 16.616], [5.75, 0.78, 15.727], [6.918, 1.568, 23.258], [8.677, 7.964, 23.689], [1.056, 0.042, 17.643], [9.095, 1.481, 19.248], [8.049, 0.556, 12.905], [2.91, 2.532, 13.615], [3.242, 1.394, 14.901], [2.798, 3.945, 16.268], [7.569, 0.055, 16.056], [6.913, 1.872, 18.03], [4.057, 6.306, 17.558], [1.313, 2.978, 16.243], [9.572, 6.507, 15.183], [6.312, 5.715, 15.191], [0.401, 6.628, 16.398], [3.405, 9.047, 18.139], [1.597, 3.221, 18.864], [1.658, 8.548, 18.373], [8.117, 10.024, 14.328], [9.39, 1.161, 16.129], [10.197, 2.815, 15.102], [5.396, 8.078, 15.704], [4.536, 3.17, 16.267], [3.994, 1.218, 17.612], [9.688, 6.329, 17.662]]}, "run_times": ["melt and quench of 2 cells with the learned potential PET-MAD, 64 runs (165 atoms): 2,112 to 6,407 s each on 4 vCPUs (AMD EPYC, Intel Xeon).", "r²SCAN relaxation, 128 runs (165 atoms): 99 to 1,020 s each on 16 vCPUs (AMD EPYC, Intel Xeon).", "HSE06 single point, 3 runs (165 atoms): 383 to 416 s each on 16 vCPUs (AMD EPYC)."]}